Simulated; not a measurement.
{"title": "Infrared bands before and after a step. First ligand exchange, on amorphous SiO₂ with 4.1 OH per nm²: HfCl₄ binds at O–H and loses Cl as HCl", "sort": "first ligand exchange", "process": "Steps of this sort occur in a precursor's half-cycle of atomic layer deposition. These molecules and this surface are one of many combinations that were calculated for comparison, and need not be a working process.", "equation": "O–H* + HfCl₄ → O–HfCl₃* + HCl", "notation": "A star marks what is bound to the surface.", "surface": "amorphous SiO₂ with 4.1 OH per nm²", "molecules": ["HfCl₄, hafnium tetrachloride", "HCl, hydrogen chloride"], "series": [{"series": "on several surfaces: HfCl₄ binds at X–H and loses Cl as HCl", "what_changes": "the surface", "here": "amorphous SiO₂ with 4.1 OH per nm²"}, {"series": "on amorphous SiO₂ with 4.1 OH per nm²: MCl₄ binds at O–H and loses Cl as HCl", "what_changes": "the central atom M", "here": "Hf"}, {"series": "on amorphous SiO₂ with 4.1 OH per nm²: HfL₄ binds at O–H and loses L as HL", "what_changes": "the ligand L", "here": "Cl"}, {"series": "on amorphous SiO₂ with 4.1 OH per nm²: HfCl₄ loses one Cl after another, the first as it arrives from the gas", "what_changes": "the number of ligands already lost", "here": 0}], "method": {"structures": "The slab was cut from a glass that the learned potential PET-MAD-S 1.6 quenched from the melt, and that r²SCAN+rVV10 relaxed to zero stress. Its lower part is held, and the cut bonds there are capped with H or OH. That potential chose which silanols to condense, and annealed the top, and r²SCAN+rVV10 then chose among several forms. This is one patch of 1.5 nm² of one glass, whose sites differ from each other and from other patches'. It has strained small rings, and hollows about 5 Å deep. A learned potential (or in a few steps a rule) proposed the step's product, and r²SCAN+rVV10 in our DFT code relaxed it and the surface before the step. Lower forms may exist. The periodic cell is 12.05 by 12.04 Å at 91°, with about 10 Å of vacuum along z. For this record each method relaxed all but the 34 held atoms again, in that same cell, by our quasi-Newton optimiser on VASP's forces, to 0.015 eV/Å unless a doubt says otherwise.", "dft": "Plane-wave PAW DFT in VASP 6.6.1, with a cutoff of 520 eV, the Γ point alone, Gaussian smearing of 0.01 eV, a dipole correction, and no spin unless a note says so. A value is r²SCAN+rVV10's unless it names another method.", "vibrations": "Each method's force constants are from central differences of its forces, at ±0.03 Å, or ±0.015 Å for an H on C, N, O, F or another H. Only the atoms whose positions are listed move: the added and the reacting groups, some other groups whose bond to H the step stretches, shortens or turns, and some of the atoms that hold them. The others are held in place, and atoms that a translation of the slab relates share their constants.", "bands": "A band gathers nearby modes with one assignment, and gives their summed intensity and their mean wavenumber, weighted by the intensities of r²SCAN+rVV10's modes. Another method's modes, and those with every moving H replaced by D, are matched by overlap, and left out where that is poor. Modes under 300 cm⁻¹ aren't given, nor the slab's own, nor most that are dark because like groups move out of phase. A band's coupling is the kinetic energy that the held neighbours would have as free masses, as a share of its own. It's stated from 4%, where the band is less sure, and the band is left out from 8%, or from 30% for a ligand's own motion. Some that are given still lie among the slab's own phonons, and would mix with them.", "assignments": "Our code makes the assignments, by each bond's share of the potential energy and the bends' kinetic energies. Shares are rough for bends, and for bonds in a ring or a bridge, so a name with a share under half is unsure too. “On” lists a group's bonded neighbours, and a dash says nothing of a bond's order. Symmetric and antisymmetric compare a bridge's bonds to like atoms, and otherwise the like bonds of the atom that is named first. A skeletal bend changes the directions of the named atom's bonds to heavy atoms. Its share is scaled down above 1100 cm⁻¹, where such motion is mostly recoil. A group is called hydrogen-bonded if its H points towards a C, N, O or F within 2.2 Å, and weakly so within 2.6 Å. Those limits are 2.3 and 2.9 Å for a heavier chalcogen or halogen, and 1.8 and 2.05 Å for a hydride. A force constant is the Cartesian one between the bond's two atoms, along the bond, and not a valence one.", "intensities": "An intensity is the usual double-harmonic one, per mole of cells, for only the named directions of the field. The normal one is from the slope of the whole cell's dipole, so it includes the slab's screening, and is that for a field in the vacuum. The in-plane one sums both directions, from PBEsol's Born charges by perturbation theory, with no dipole correction. These are rough on so few k-points, and what their sum misses zero by is taken off the slab's own heavy atoms. ", "anharmonicity": "“With anharmonicity” is an estimate for stretches of H, which takes each bond as a Morse oscillator whose exponent is from DFT's forces at ±0.06 Å, with one exponent for all of a carbon's H. It's rough for hydrogen-bonded groups."}, "known_errors": ["Against 27 measured bands of groups on oxides and nitrides, mostly as powders or films, r²SCAN+rVV10's wavenumbers (with anharmonicity for stretches of H, and otherwise harmonic) are a median 1.5% off, or 27 cm⁻¹, with 11 too high. 25 are within 6%, and the worst is 9% off. Of 24 differences of 20 cm⁻¹ or more between like bands, 19 have the right sign, and their median error is 60%. 2 more measured bands couldn't be matched with a calculated one. 1 hadn't finished, and couldn't turn the verdict. That missed our marks, which were a median of 2.5%, nine in ten within 6%, four signs in five, and differences to 50%.", "Intensities weren't checked on surfaces. In 21 measured bands of 8 small gases, r²SCAN+rVV10's are a median 18% off, and lie between 0.7 and 1.6 times the measured ones, which are themselves unsure by 10 to 20%.", "On 10 structures, letting one more shell of atoms move moved the bands above 1200 cm⁻¹ by a median of under 0.1% (at most 0.9%), and moved or split the lower ones by a median 0.7% (at most 7.4%). The former's intensities of over 10 km/mol changed by a median of under 1% (at most 87%).", "On 10 structures, a cutoff of 800 eV with finer grids (or on a metal a finer k-mesh and semicore shells) moved the bands above 1200 cm⁻¹ by a median 0.4% (at most 0.9%), and moved or split the lower ones by a median 0.2% (at most 2.1%). The former's intensities of over 10 km/mol changed by a median 3% (at most 25%).", "Wavenumbers are unscaled, and are for this one structure at rest, with its periodic images moving in phase. Overtones, Fermi resonances, line widths, temperature, other conformers and sites, and coupling to groups that are held are all left out."], "before_the_step": {"moving_atoms": "Si₅H₆O₆", "modes_given": "18 of 51", "bands": [{"assignment": "O–H stretch of OH on Si", "at": "O92 O98", "modes": 2, "harmonic_per_cm": {"r²SCAN+rVV10": 3847, "rev-vdW-DF2": 3717, "PBEsol": 3741}, "range_per_cm": [3844, 3851], "by_field_per_cm": {"normal": 3850, "in_plane": 3845}, "with_anharmonicity_per_cm": 3663, "harmonic_with_D_per_cm": 2802, "normal_intensity_km_per_mol": {"r²SCAN+rVV10": 110, "rev-vdW-DF2": 100, "PBEsol": 120}, "in_plane_intensity_km_per_mol": {"PBEsol": 110}, "bond_Å": {"r²SCAN+rVV10": 0.96, "rev-vdW-DF2": 0.97, "PBEsol": 0.97}, "force_constant_eV_per_Å2": 50.7}, {"assignment": "O–H stretch of weakly hydrogen-bonded OH on Si", "at": "O90", "modes": 1, "harmonic_per_cm": {"r²SCAN+rVV10": 3739, "rev-vdW-DF2": 3598, "PBEsol": 3588}, "with_anharmonicity_per_cm": 3546, "harmonic_with_D_per_cm": 2722, "normal_intensity_km_per_mol": {"r²SCAN+rVV10": 10, "rev-vdW-DF2": 11, "PBEsol": 18}, "in_plane_intensity_km_per_mol": {"PBEsol": 280}, "bond_Å": {"r²SCAN+rVV10": 0.966, "rev-vdW-DF2": 0.978, "PBEsol": 0.979}, "force_constant_eV_per_Å2": 47.7, "hydrogen_bond": "2.30 Å from H to O"}, {"assignment": "O–H stretch of hydrogen-bonded OH on Si", "at": "O94", "modes": 1, "harmonic_per_cm": {"r²SCAN+rVV10": 3679, "rev-vdW-DF2": 3517, "PBEsol": 3467}, "with_anharmonicity_per_cm": 3471, "harmonic_with_D_per_cm": 2682, "normal_intensity_km_per_mol": {"r²SCAN+rVV10": 7.6, "rev-vdW-DF2": 7.2, "PBEsol": 11}, "in_plane_intensity_km_per_mol": {"PBEsol": 920}, "bond_Å": {"r²SCAN+rVV10": 0.968, "rev-vdW-DF2": 0.98, "PBEsol": 0.984}, "force_constant_eV_per_Å2": 46.8, "hydrogen_bond": "2.03 Å from H to O"}, {"assignment": "O–H stretch of hydrogen-bonded OH on Si", "at": "O100", "modes": 1, "harmonic_per_cm": {"r²SCAN+rVV10": 3607, "rev-vdW-DF2": 3443, "PBEsol": 3331}, "with_anharmonicity_per_cm": 3393, "harmonic_with_D_per_cm": 2625, "normal_intensity_km_per_mol": {"r²SCAN+rVV10": 0.2, "rev-vdW-DF2": 0.1, "PBEsol": 1.9}, "in_plane_intensity_km_per_mol": {"PBEsol": 480}, "bond_Å": {"r²SCAN+rVV10": 0.972, "rev-vdW-DF2": 0.985, "PBEsol": 0.994}, "force_constant_eV_per_Å2": 44.3, "hydrogen_bond": "1.89 Å from H to O"}, {"assignment": "O–H stretch of hydrogen-bonded OH on Si", "at": "O96", "modes": 1, "harmonic_per_cm": {"r²SCAN+rVV10": 3515, "rev-vdW-DF2": 3373, "PBEsol": 3269}, "with_anharmonicity_per_cm": 3276, "harmonic_with_D_per_cm": 2565, "normal_intensity_km_per_mol": {"r²SCAN+rVV10": 31, "rev-vdW-DF2": 31, "PBEsol": 22}, "in_plane_intensity_km_per_mol": {"PBEsol": 2700}, "bond_Å": {"r²SCAN+rVV10": 0.973, "rev-vdW-DF2": 0.985, "PBEsol": 0.993}, "force_constant_eV_per_Å2": 42.7, "hydrogen_bond": "1.70 Å from H to O"}, {"assignment": "bend of OH on Si", "at": "O100", "share_percent": 68, "modes": 1, "harmonic_per_cm": {"r²SCAN+rVV10": 1078, "rev-vdW-DF2": 1076, "PBEsol": 1122}, "normal_intensity_km_per_mol": {"r²SCAN+rVV10": 8.4, "rev-vdW-DF2": 12, "PBEsol": 21}, "in_plane_intensity_km_per_mol": {"PBEsol": 180}}, {"assignment": "antisymmetric Si–O stretch of OH on Si", "at": "O94 O96", "share_percent": 48, "mixed_with": "bend of OH on Si (37%)", "modes": 1, "harmonic_per_cm": {"r²SCAN+rVV10": 1034, "rev-vdW-DF2": 1019, "PBEsol": 1038}, "normal_intensity_km_per_mol": {"r²SCAN+rVV10": 16, "rev-vdW-DF2": 6.4, "PBEsol": 1.9}, "in_plane_intensity_km_per_mol": {"PBEsol": 22}, "bond_Å": {"r²SCAN+rVV10": 1.611, "rev-vdW-DF2": 1.624, "PBEsol": 1.619}, "force_constant_eV_per_Å2": 28.9}, {"assignment": "Si–O stretch of OH on Si", "at": "O90 O92 O98 O100", "share_percent": 61, "mixed_with": "motion of the slab's own bonds (18%); bend of OH on Si (14%)", "modes": 5, "harmonic_per_cm": {"r²SCAN+rVV10": 964, "rev-vdW-DF2": 942, "PBEsol": 954}, "range_per_cm": [941, 986], "by_field_per_cm": {"normal": 973, "in_plane": 957}, "harmonic_with_D_per_cm": 932, "normal_intensity_km_per_mol": {"r²SCAN+rVV10": 270, "rev-vdW-DF2": 220, "PBEsol": 210}, "in_plane_intensity_km_per_mol": {"PBEsol": 650}, "bond_Å": {"r²SCAN+rVV10": 1.619, "rev-vdW-DF2": 1.632, "PBEsol": 1.628}, "force_constant_eV_per_Å2": 28.2}, {"assignment": "bend of OH on Si", "at": "O90 O92 O94 O96 O98", "share_percent": 53, "mixed_with": "Si–O stretch of OH on Si (24%); motion of the slab's own bonds (15%)", "modes": 5, "harmonic_per_cm": {"r²SCAN+rVV10": 886, "rev-vdW-DF2": 866, "PBEsol": 869}, "range_per_cm": [846, 928], "by_field_per_cm": {"normal": 873, "in_plane": 887}, "normal_intensity_km_per_mol": {"r²SCAN+rVV10": 150, "rev-vdW-DF2": 160, "PBEsol": 160}, "in_plane_intensity_km_per_mol": {"PBEsol": 1400}}], "strongest_left_out_for_their_coupling": ["torsion of OH on Si", "skeletal bend at Si on four O"], "agreement": "rev-vdW-DF2's wavenumbers lie a mean 2.9% below r²SCAN+rVV10's, and it agrees on the order of 13 of 13 pairs of bands 20 to 200 cm⁻¹ apart. PBEsol's wavenumbers lie a mean 2.9% below r²SCAN+rVV10's, and it agrees on the order of 13 of 13 pairs of bands 20 to 200 cm⁻¹ apart.", "positions_Å": "Si69 5.95 11.24 13.11; Si71 10.15 12.74 13.23; Si72 8.08 18.44 13.46; Si74 7.21 13.87 13.58; Si79 11.02 18.62 13.61; O90 7.14 10.24 13.59; H91 8.00 10.31 13.15; O92 11.14 12.82 14.50; H93 11.32 13.68 14.88; O94 6.93 19.33 14.14; H95 6.83 20.27 13.92; O96 8.34 17.09 14.32; H97 7.67 16.43 14.56; O98 7.04 14.88 14.85; H99 6.85 14.50 15.71; O100 11.07 17.35 14.60; H101 10.18 16.98 14.76"}, "after_the_step": {"moving_atoms": "HfSi₅H₅O₆Cl₃", "modes_given": "20 of 60", "bands": [{"assignment": "O–H stretch of weakly hydrogen-bonded OH on Si", "at": "O90 O92 O100", "modes": 3, "harmonic_per_cm": {"r²SCAN+rVV10": 3738, "rev-vdW-DF2": 3604, "PBEsol": 3560}, "range_per_cm": [3721, 3763], "by_field_per_cm": {"normal": 3734, "in_plane": 3739}, "with_anharmonicity_per_cm": 3541, "harmonic_with_D_per_cm": 2722, "normal_intensity_km_per_mol": {"r²SCAN+rVV10": 230, "rev-vdW-DF2": 230, "PBEsol": 300}, "in_plane_intensity_km_per_mol": {"PBEsol": 970}, "bond_Å": {"r²SCAN+rVV10": 0.965, "rev-vdW-DF2": 0.976, "PBEsol": 0.98}, "force_constant_eV_per_Å2": 47.9, "hydrogen_bond": "2.43 Å from H to Cl or O"}, {"assignment": "O–H stretch of hydrogen-bonded OH on Si", "at": "O94", "modes": 1, "harmonic_per_cm": {"r²SCAN+rVV10": 3530, "rev-vdW-DF2": 3368, "PBEsol": 3317}, "with_anharmonicity_per_cm": 3295, "harmonic_with_D_per_cm": 2576, "normal_intensity_km_per_mol": {"r²SCAN+rVV10": 17, "rev-vdW-DF2": 21, "PBEsol": 36}, "in_plane_intensity_km_per_mol": {"PBEsol": 1400}, "bond_Å": {"r²SCAN+rVV10": 0.975, "rev-vdW-DF2": 0.988, "PBEsol": 0.992}, "force_constant_eV_per_Å2": 43.6, "hydrogen_bond": "1.84 Å from H to O"}, {"assignment": "O–H stretch of hydrogen-bonded OH on Hf and Si", "at": "O96", "modes": 1, "harmonic_per_cm": {"r²SCAN+rVV10": 3463, "rev-vdW-DF2": 3305, "PBEsol": 3283}, "with_anharmonicity_per_cm": 3238, "harmonic_with_D_per_cm": 2522, "normal_intensity_km_per_mol": {"r²SCAN+rVV10": 94, "rev-vdW-DF2": 100, "PBEsol": 82}, "in_plane_intensity_km_per_mol": {"PBEsol": 1500}, "bond_Å": {"r²SCAN+rVV10": 0.98, "rev-vdW-DF2": 0.993, "PBEsol": 0.996}, "force_constant_eV_per_Å2": 40.9, "hydrogen_bond": "1.99 Å from H to O"}, {"assignment": "bend of OH on Hf and Si", "at": "O96", "modes": 1, "harmonic_per_cm": {"r²SCAN+rVV10": 1206, "rev-vdW-DF2": 1188, "PBEsol": 1156}, "harmonic_with_D_per_cm": 930, "normal_intensity_km_per_mol": {"r²SCAN+rVV10": 90, "rev-vdW-DF2": 76, "PBEsol": 91}, "in_plane_intensity_km_per_mol": {"PBEsol": 92}}, {"assignment": "Si–O stretch of O on Hf and Si", "at": "O98", "share_percent": 59, "mixed_with": "motion of the slab's own bonds (17%)", "modes": 1, "harmonic_per_cm": {"r²SCAN+rVV10": 1084, "rev-vdW-DF2": 1054, "PBEsol": 1061}, "harmonic_with_D_per_cm": 1084, "normal_intensity_km_per_mol": {"r²SCAN+rVV10": 330, "rev-vdW-DF2": 260, "PBEsol": 270}, "in_plane_intensity_km_per_mol": {"PBEsol": 390}, "bond_Å": {"r²SCAN+rVV10": 1.589, "rev-vdW-DF2": 1.599, "PBEsol": 1.599}, "force_constant_eV_per_Å2": 29.4}, {"assignment": "Si–O stretch of OH on Si", "at": "O94", "share_percent": 57, "mixed_with": "bend of OH on Si (20%)", "modes": 1, "harmonic_per_cm": {"r²SCAN+rVV10": 1064, "rev-vdW-DF2": 1046, "PBEsol": 1052}, "harmonic_with_D_per_cm": 1020, "normal_intensity_km_per_mol": {"r²SCAN+rVV10": 2.7, "rev-vdW-DF2": 60, "PBEsol": 32}, "in_plane_intensity_km_per_mol": {"PBEsol": 21}, "bond_Å": {"r²SCAN+rVV10": 1.591, "rev-vdW-DF2": 1.603, "PBEsol": 1.599}, "force_constant_eV_per_Å2": 32.7}, {"assignment": "bend of OH on Si", "at": "O90", "share_percent": 45, "mixed_with": "Si–O stretch of OH on Si (34%); motion of the slab's own bonds (16%)", "modes": 1, "harmonic_per_cm": {"r²SCAN+rVV10": 986, "rev-vdW-DF2": 965, "PBEsol": 967}, "normal_intensity_km_per_mol": {"r²SCAN+rVV10": 28, "rev-vdW-DF2": 21, "PBEsol": 30}, "in_plane_intensity_km_per_mol": {"PBEsol": 280}}, {"assignment": "Si–O stretch of OH on Si", "at": "O92 O100", "share_percent": 77, "mixed_with": "motion of the slab's own bonds (17%)", "modes": 2, "harmonic_per_cm": {"r²SCAN+rVV10": 973, "rev-vdW-DF2": 944, "PBEsol": 958}, "range_per_cm": [970, 1001], "by_field_per_cm": {"normal": 989, "in_plane": 970}, "harmonic_with_D_per_cm": 958, "normal_intensity_km_per_mol": {"r²SCAN+rVV10": 43, "rev-vdW-DF2": 42, "PBEsol": 35}, "in_plane_intensity_km_per_mol": {"PBEsol": 350}, "bond_Å": {"r²SCAN+rVV10": 1.61, "rev-vdW-DF2": 1.623, "PBEsol": 1.617}, "force_constant_eV_per_Å2": 29.7}, {"assignment": "Si–O stretch of OH on Si", "at": "O90", "share_percent": 63, "mixed_with": "motion of the slab's own bonds (20%)", "modes": 1, "harmonic_per_cm": {"r²SCAN+rVV10": 933, "rev-vdW-DF2": 916, "PBEsol": 914}, "harmonic_with_D_per_cm": 916, "normal_intensity_km_per_mol": {"r²SCAN+rVV10": 1.9, "rev-vdW-DF2": 4.2, "PBEsol": 2.0}, "in_plane_intensity_km_per_mol": {"PBEsol": 240}, "bond_Å": {"r²SCAN+rVV10": 1.623, "rev-vdW-DF2": 1.636, "PBEsol": 1.633}, "force_constant_eV_per_Å2": 27.2}, {"assignment": "bend of OH on Si", "at": "O92 O94 O100", "share_percent": 58, "mixed_with": "Si–O stretch of OH on Si (18%)", "modes": 3, "harmonic_per_cm": {"r²SCAN+rVV10": 882, "rev-vdW-DF2": 864, "PBEsol": 877}, "range_per_cm": [871, 899], "by_field_per_cm": {"normal": 890, "in_plane": 882}, "normal_intensity_km_per_mol": {"r²SCAN+rVV10": 35, "rev-vdW-DF2": 30, "PBEsol": 29}, "in_plane_intensity_km_per_mol": {"PBEsol": 1000}}, {"assignment": "Si–O stretch of OH on Hf and Si", "at": "O96", "share_percent": 75, "modes": 1, "harmonic_per_cm": {"r²SCAN+rVV10": 847, "rev-vdW-DF2": 822, "PBEsol": 821}, "normal_intensity_km_per_mol": {"r²SCAN+rVV10": 16, "rev-vdW-DF2": 20, "PBEsol": 22}, "in_plane_intensity_km_per_mol": {"PBEsol": 150}, "bond_Å": {"r²SCAN+rVV10": 1.675, "rev-vdW-DF2": 1.687, "PBEsol": 1.688}, "force_constant_eV_per_Å2": 18.6}, {"assignment": "torsion of OH on Si", "at": "O100", "coupling_percent": 6, "modes": 1, "harmonic_per_cm": {"r²SCAN+rVV10": 454, "rev-vdW-DF2": 420, "PBEsol": 468}, "harmonic_with_D_per_cm": 340, "normal_intensity_km_per_mol": {"r²SCAN+rVV10": 0.0, "rev-vdW-DF2": 1.2, "PBEsol": 0.4}, "in_plane_intensity_km_per_mol": {"PBEsol": 130}}, {"assignment": "Hf–Cl stretch of Cl on Hf", "at": "Cl105", "share_percent": 49, "mixed_with": "torsion of OH on Si (37%)", "coupling_percent": 23, "modes": 2, "harmonic_per_cm": {"r²SCAN+rVV10": 393, "rev-vdW-DF2": 381}, "normal_intensity_km_per_mol": {"r²SCAN+rVV10": 32, "rev-vdW-DF2": 27}, "bond_Å": {"r²SCAN+rVV10": 2.307, "rev-vdW-DF2": 2.315, "PBEsol": 2.301}, "force_constant_eV_per_Å2": 15.9}, {"assignment": "antisymmetric Hf–Cl stretch of Cl on Hf", "at": "Cl106", "coupling_percent": 13, "modes": 1, "harmonic_per_cm": {"r²SCAN+rVV10": 328, "rev-vdW-DF2": 321, "PBEsol": 325}, "harmonic_with_D_per_cm": 324, "normal_intensity_km_per_mol": {"r²SCAN+rVV10": 1.7, "rev-vdW-DF2": 2.1, "PBEsol": 2.7}, "in_plane_intensity_km_per_mol": {"PBEsol": 41}, "bond_Å": {"r²SCAN+rVV10": 2.391, "rev-vdW-DF2": 2.396, "PBEsol": 2.387}, "force_constant_eV_per_Å2": 9.9}], "strongest_left_out_for_their_coupling": ["bend of OH on Hf and Si", "Hf–Cl stretch of Cl on Hf", "torsion of OH on Si", "Hf–O stretch of OH on Hf and Si", "skeletal bend at Si on four O"], "agreement": "rev-vdW-DF2's wavenumbers lie a mean 3.1% below r²SCAN+rVV10's, and it agrees on the order of 23 of 23 pairs of bands 20 to 200 cm⁻¹ apart. PBEsol's wavenumbers lie a mean 2.3% below r²SCAN+rVV10's, and it agrees on the order of 21 of 21 pairs of bands 20 to 200 cm⁻¹ apart.", "positions_Å": "Si69 5.94 11.24 13.12; Si71 10.17 12.64 13.23; Si72 8.00 18.54 13.44; Si74 7.28 13.79 13.63; Si79 11.04 18.55 13.60; O90 7.13 10.26 13.66; H91 8.03 10.56 13.50; O92 11.09 12.74 14.54; H93 10.89 13.41 15.21; O94 6.93 19.52 14.09; H95 6.94 20.49 13.96; O96 7.78 17.05 14.17; H97 7.45 16.39 13.52; O98 7.34 14.68 14.94; O100 11.23 17.22 14.50; H101 11.05 17.30 15.44; Hf102 8.01 16.09 16.14; Cl103 9.88 14.84 16.85; Cl105 6.32 16.05 17.71; Cl106 8.97 18.22 16.65"}, "difference_spectrum": {"about": "r²SCAN+rVV10's harmonic spectrum of the moving groups alone, after the step less before, for a field along the normal, with Gaussian lines 20 cm⁻¹ wide at half height. These are its largest peaks above 1140 cm⁻¹ that come from the bands given, each as the km/mol of one line of the same height. A band that only shifts makes a loss beside a gain, though one of the two can be too low or too weak to be listed. Gases aren't included. Nor are any groups that were held, whose intensities can change by as much or more, as an adsorbate screens or turns them.", "peaks": [{"per_cm": 3850, "loss": 110, "mostly": "O–H stretch of OH on Si"}, {"per_cm": 3747, "gain": 110, "mostly": "O–H stretch of weakly hydrogen-bonded OH on Si"}, {"per_cm": 3721, "gain": 120, "mostly": "O–H stretch of weakly hydrogen-bonded OH on Si"}, {"per_cm": 3679, "loss": 7.6, "mostly": "O–H stretch of hydrogen-bonded OH on Si"}, {"per_cm": 3534, "gain": 13, "mostly": "O–H stretch of hydrogen-bonded OH on Si"}, {"per_cm": 3514, "loss": 28, "mostly": "O–H stretch of hydrogen-bonded OH on Si"}, {"per_cm": 3463, "gain": 94, "mostly": "O–H stretch of hydrogen-bonded OH on Hf and Si"}, {"per_cm": 1206, "gain": 90, "mostly": "bend of OH on Hf and Si"}]}, "run_times": ["r²SCAN+rVV10 relaxation in VASP, after a rough warm-up in PBEsol, 2 runs (101 to 104 atoms): 1,073 to 1,249 s each on 32 vCPUs (AMD EPYC, Intel Xeon).", "r²SCAN+rVV10 force constants and dipole derivatives by finite differences in VASP, after a rough warm-up in PBEsol, 18 runs (101 to 104 atoms): 1,136 to 6,122 s each on 32 vCPUs (AMD EPYC, Intel Xeon).", "rev-vdW-DF2 relaxation in VASP, after a rough warm-up in PBEsol, 2 runs (101 to 104 atoms): 988 to 1,454 s each on 16 vCPUs (AMD EPYC, Intel Xeon).", "rev-vdW-DF2 force constants and dipole derivatives by finite differences in VASP, after a rough warm-up in PBEsol, 16 runs (101 to 104 atoms): 728 to 10,596 s each on 16 vCPUs (AMD EPYC, Intel Xeon).", "PBEsol relaxation in VASP, after a rough warm-up in PBEsol, 2 runs (101 to 104 atoms): 770 to 11,885 s each on 16 vCPUs (AMD EPYC).", "PBEsol force constants and dipole derivatives by finite differences in VASP, after a rough warm-up in PBEsol, 16 runs (101 to 104 atoms): 390 to 3,614 s each on 16 vCPUs (AMD EPYC, Intel Xeon).", "PBEsol Born charges by perturbation theory in VASP, after a rough warm-up in PBEsol, 2 runs (101 to 104 atoms): 6,532 to 13,963 s each on 16 vCPUs (AMD EPYC)."]}